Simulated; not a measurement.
{"formula": "LaInO3", "space_group": "Pnma", "property": "point defect", "of": {"defect": "interstitial H"}, "method": {"name": "DD-RSH-CAM supercell at one k-point, with the atoms held where r²SCAN left them after a search in PBEsol, and corrected for its size", "program": "VASP 6.6.1, with our DFT code for the band gap and the permittivities, and pydefect 0.10.1 for the correction", "known_error": "Hydrogen's levels were 0.13 eV from measured ones on average in eight semiconductors, though in wide gaps it came out deep where a shallow state is also seen."}, "notes": ["Charges from +1 to −1 were calculated, in a supercell of 80 atoms whose images lie 11.5 Å apart. There, at one mean-value k-point, away from Γ, VASP relaxed twelve defect structures with PBEsol, and then, with r²SCAN, the best at each charge that the defect held. A relaxation stops, often at its first step in the second functional, once it is predicted to gain under 4 meV more in the first or 8 meV in the second, and that gain is counted. One that runs out of steps may have up to 50 meV left. The size correction (after Kumagai and Oba) uses a static permittivity of 22 to 28 by axis.", "Only its likeliest places were calculated, so a lower one may have been missed. Only the nearest neighbours are listed, so longer bonds may be left out.", "In our tests on nine oxides of Zn, Cd or main-group metals, DD-RSH-CAM's gap was always wider than the measured one, by 0.7 eV on average. So this gap may be too wide, and levels may lie nearer one edge or both than is given.", "The remaining notes are on the crystal's structure and ground state.", "The gap in r²SCAN is typically 20 to 30% too narrow, by our tests."], "caution": "The crystal's structure or ground state is in some doubt; see the notes after the results.", "values": {"host_band_gap_eV": 5.28, "stable_charges": [1, -1], "transition_levels": [{"charges": "+1/-1", "above_valence_band_eV": 4.71, "below_conduction_band_eV": 0.57}]}, "structure": {"cell": {"a": 5.95, "b": 8.251, "c": 5.735}, "sites": [["La", "4c", 0.0533, 0.25, 0.4845], ["In", "4a", 0, 0, 0], ["O", "4c", 0.4552, 0.25, 0.6129], ["O", "8d", 0.1983, 0.5597, 0.696]], "relaxed_in": "r²SCAN", "starting_structure": "a measured one from the Crystallography Open Database"}, "ground_state": {"method": "r²SCAN", "program": "our DFT code", "energy_above_hull_meV_per_atom": 0, "magnetic_order": "none"}, "notes_on_the_results": {"notes": ["VASP then ran DD-RSH-CAM on three of the defect's structures and on the perfect cell, with the atoms held. Those are the states that were stable in r²SCAN or might become so, and the hybrid hasn't tested any other charge. The valence-band top is the perfect cell's highest level, moved by r²SCAN's step from its k-point to the true top, and the gap of 5.3 eV is DD-RSH-CAM's by our DFT code. DD-RSH-CAM's share of exact exchange falls from 100% at short range to 22% at long range, which is the inverse of the crystal's electronic permittivity, and is half way between at 0.3 Å.", "As the Fermi level rises through the gap, the defect's charge goes from +1 to −1. (+1/−1) lies 4.71 eV above the valence-band top and 0.57 eV below the conduction-band bottom. It takes more than one electron at once (negative U), and there the charge 0 lies 0.56 eV higher by a hydrogen-like estimate.", "Counting from the valence-band top, the study from r²SCAN's energies, in HSE06's gap of 4.3 eV, has (+1/−1) at 3.82 eV. That puts (+1/−1) 0.48 eV below HSE06's conduction-band bottom.", "At a charge of +1, it has 1 O at 0.97 Å. At a charge of −1, it has 2 In at 2.04 to 2.44 Å, 3 O at 2.24 to 2.36 Å and 2 La at 2.27 to 2.41 Å.", "The remaining notes are on the crystal's structure and ground state.", "Only estimates put some other structures of this formula higher, so one may still be lower. They rest partly on a stored DFT result in our DFT code's r²SCAN, and partly on structures that a learned potential relaxed, and DFT didn't."]}, "run_times": {"this_property": ["Our DFT code, r²SCAN DFPT permittivity and Born charges with their ground state (20 atoms, 36 k-points, further k-points of its own for the field's response): 65 s on 4 vCPUs (Intel Xeon).", "Our DFT code, RPA@r²SCAN dielectric matrix at one q-point with its ground state (20 atoms, 2 k-points, 1,174 empty bands, 150 eV screening cutoff): 25 s on 16 vCPUs (AMD EPYC).", "Our DFT code, DD-RSH-CAM single point (20 atoms, 24 k-points): 38 s on 16 vCPUs (AMD EPYC).", "Our DFT code, DD-RSH-CAM's screened stand-in single point with band energies (20 atoms, 24 k-points, bands at 2 k-points): 77 s on 16 vCPUs (AMD EPYC).", "Our DFT code, r²SCAN single point (20 atoms, 36 k-points): 11 s on 4 vCPUs (Intel Xeon 6975P-C).", "Our DFT code, HSE06 single point with band energies (20 atoms, 24 k-points, bands at 2 k-points): 52 s on 16 vCPUs (AMD EPYC).", "Our DFT code, r²SCAN single point with band energies (20 atoms, 64 k-points, bands at 4 k-points): 9 s on 4 vCPUs (AMD EPYC 9R45).", "Our DFT code, r²SCAN DFPT Γ-point phonons, permittivity and Born charges with their ground state (20 atoms, 36 k-points, further k-points of its own for the field's response): 1.9 min on 4 vCPUs (AMD EPYC 9R45).", "pydefect, finite-size charge corrections, 15 runs: 2 to 3 s each on 4 vCPUs (AMD EPYC), summing to 39 s.", "Its runs, timed or not, include those on the perfect crystal, and the semilocal search for the defect's structures."]}}